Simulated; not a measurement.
{"formula": "Ag4Bi2O5", "space_group": "Pnna", "property": "refractive index and optical absorption", "method": {"name": "r²SCAN by independent particles, moved to HSE06's gap, without excitons, local fields, phonons or spin–orbit coupling", "program": "dft", "known_error": "In our tests on 54 crystals with direct gaps over 1.2 eV, it missed the refractive index measured below the gap by 3% on average, while Abbe numbers were about a quarter too high, and absorption near the edge was often only half the measured."}, "notes": ["If p, d or f levels of Bi form a band edge, spin–orbit coupling mixes them, which can brighten a weak or forbidden transition, though not one that parity forbids.", "The onsets share the error of HSE06's gap. In our tests on 80 compounds of Cu or Ag, HSE06 missed the measured gap by 0.35 eV on average, and was usually too narrow.", "Coordinates of k are in the reciprocal axes of the conventional cell.", "The remaining notes are on the crystal's structure and ground state.", "r²SCAN puts Cu's and Ag's filled d levels too high, so such a compound's gap is typically 0.8 to 1.5 eV too narrow, and can close."], "caution": "Some of these results are doubtful; see the notes after them.", "structure": {"cell": {"a": 14.286, "b": 5.837, "c": 8.73}, "sites": [["Ag", "4c", 0.25, 0, 0.063], ["Ag", "4d", 0.748, 0.25, 0.25], ["Ag", "8e", 0.0794, 0.5111, 0.6427], ["Bi", "8e", 0.1115, 0.5039, 0.0845], ["O", "4c", 0.25, 0, 0.5631], ["O", "8e", 0.0443, 0.0537, 0.6271], ["O", "8e", 0.115, 0.636, 0.4186]], "relaxed_in": "r²SCAN", "starting_structure": "a measured one from the Crystallography Open Database"}, "values": {"refractive_index_at_long_wavelengths": 2.45, "electronic_permittivity": 5.99, "refractive_index_at_589_nm": 2.61, "refractive_index_at_589_nm_by_polarisation": {"along a": 2.66, "along b": 2.59, "along c": 2.58}, "birefringence_at_long_wavelengths": 0.057, "birefringence_at_589_nm": 0.073, "abbe_number": 11, "onset_of_direct_absorption_at_1_per_μm_eV": 2.97, "onset_above_band_gap_eV": 0.13, "onset_of_direct_absorption_at_10_per_μm_eV": 3.5, "direct_absorption_at_589_nm_per_μm": 0, "efficiency_of_an_ideal_solar_cell_0.5_μm_thick_by_direct_absorption_percent": 4.6}, "ground_state": {"method": "r²SCAN", "program": "dft", "energy_above_hull_meV_per_atom": 6, "magnetic_order": "none"}, "notes_on_the_results": {"notes": ["Every transition is moved up by 0.81 eV, which makes the least direct gap 2.91 eV, as in HSE06. The band gap in HSE06 is 2.84 eV, and without phonons nothing is absorbed between the two.", "The transition across r²SCAN's least direct gap, at a point near k = (0.22, 0.4, 0.5), is weak: its Kane energy 2|p|²/m is 0.06 eV, as a mean over polarisations (0.13 along a, 0.01 along b and 0.05 along c). That is summed over the 2 transitions within about 0.03 eV of the lowest. The first transition at that point whose mean Kane energy is 1 eV or more lies 0.77 eV higher.", "The polarisations' onsets lie close together: their spread, from where one reaches 1 per μm to where all do, is 0.06 eV.", "Up to 10 eV, the mean ε₂, smoothed, has a peak of 7.8 at 4.8 eV.", "Sunlight (AM1.5G) offers 2.8 mA/cm² above the band gap of 2.84 eV, of which a film 500 nm thick on a mirror, with no reflection at its front, absorbs 2.0 by direct transitions. With only the radiative loss of a perfect absorber with that gap, a film's efficiency would be 4.6%.", "Spin–orbit coupling, which is left out, narrows the least direct gap by 0.14 eV, and may move the onsets by as much."]}, "run_times": {"this_property": ["HSE06 single point with band energies (44 atoms, 18 k-points, bands at 3 k-points): 1.7 h on 32 vCPUs (AMD EPYC).", "r²SCAN single point with independent-particle optics, 2 runs (44 atoms, 24 k-points): 32 s (1 k-point for the optics, 66 empty bands) and 12 min (147 empty bands) on 16 vCPUs (AMD EPYC).", "Together these used 58 vCPU-hours."]}}